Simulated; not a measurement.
{"formula": "SrZnOTe", "space_group": "P6_3mc", "property": "lattice thermal conductivity", "of": {"temperature_K": 300}, "method": {"name": "the phonons' Boltzmann equation with three-phonon, four-phonon and isotope scattering, and wave-like tunnelling between branches, on forces from r²SCAN", "program": "The DFT code, phono3py 4.13 and FourPhonon 1.3, with our own scripts for the force constants", "known_error": "In our test of r²SCAN near 300 K on 44 crystals that are bonded in three dimensions, it lay typically 13% above single crystals' measured values and 50% above polycrystals', and one in ten was off by a factor of 2."}, "notes": ["The crystal is taken as perfectly ordered, and any mixing of its elements on one kind of site, as in a solid solution, would usually lower the conductivity, and greatly if their masses differ widely.", "The conductivity is a mean over directions, for the perfect lattice as it is at 0 K, whether or not that survives to this temperature.", "The force constants were fitted to the forces in 108 randomly displaced supercells, with Born charges found by perturbation theory with r²SCAN.", "The strongest bonds set the cubic forces' share, which says little of a loosely held atom.", "The carriers' medians are weighted by the heat that each mode carries, and that of the free path needn't be the product of the other two. These medians follow whichever modes still carry the heat, so more scattering can raise them.", "The carriers' speed along a direction is only its part that way, and the figures that name no direction are of the mean.", "Branches are counted from the lowest at each wavevector.", "The phonons' mesh has 1,445 wavevectors, and a listed mode's share of the heat is that of all its equivalent wavevectors together. The modes nearest Γ also stand for the longer waves that the mesh misses, so their shares, and those of the lowest frequencies, depend on the mesh.", "Tunnelling between branches is in the conductivity, and is left out of the shares of the heat and of the medians.", "The grains' walls are taken to scatter every phonon. The values by axis within one grain have the bulk crystal's tunnelling.", "Wavevectors q are in the reciprocal axes of the conventional cell.", "The values leave out spin–orbit coupling.", "The remaining notes are on the crystal's structure and ground state.", "The gap of an oxide of Zn, Cd, In or tetravalent Sn in r²SCAN is often half the real one.", "With spin–orbit coupling a gap in r²SCAN is usually too narrow, so it needn't be nearer the real one than the gap without."], "caution": "Some of these results are doubtful; see the notes after them.", "structure": {"cell": {"a": 4.185, "c": 12.374}, "sites": [["Sr", "2b", "1/3", "2/3", 0], ["Zn", "2a", 0, 0, 0.1993], ["O", "2a", 0, 0, 0.0463], ["Te", "2b", "1/3", "2/3", 0.2878]], "relaxed_in": "r²SCAN", "starting_structure": "a calculated one, made by putting other elements into a structure from the Materials Project or the Crystallography Open Database and relaxing it with the learned potential PET-OMat"}, "values": {"conductivity_W_per_m_K": 4.7, "conductivity_by_axis_W_per_m_K": {"a": 5.9, "b": 5.9, "c": 2.3}, "isotopically_pure_conductivity_W_per_m_K": 4.8, "conductivity_in_100_nm_grains_W_per_m_K": 3.2, "conductivity_by_axis_within_one_100_nm_grain_W_per_m_K": {"a": 4.1, "b": 4.1, "c": 1.6}, "frequency_below_which_heat_is_carried_in_100_nm_grains_cm-1": {"50%": 62, "90%": 129}, "percent_of_heat_by_the_lowest_three_branches_in_100_nm_grains": 48, "lattice_thermal_diffusivity_mm2_per_s": 2.9, "isochoric_heat_capacity_MJ_per_m3_K": 1.62, "heat_carriers": {"median_free_path_nm": 23, "median_speed_km_per_s": 1.9, "median_lifetime_ps": 12, "percent_of_heat_capacity_that_carries_half_the_heat": 3.0}, "heat_carriers_along_the_best_direction": {"median_speed_km_per_s": 1.5, "median_lifetime_ps": 11, "percent_of_heat_capacity_that_carries_half_the_heat": 2.1}, "heat_carriers_along_the_worst_direction": {"median_speed_km_per_s": 1.5, "median_lifetime_ps": 17, "percent_of_heat_capacity_that_carries_half_the_heat": 0.62}, "frequency_below_which_heat_is_carried_cm-1": {"50%": 51, "90%": 122}, "percent_of_heat_by_frequency_cm-1": {"0 to 20": 11, "20 to 40": 25, "40 to 60": 23, "60 to 80": 17, "80 to 100": 7, "100 to 120": 7, "120 to 140": 6, "140 to 160": 1, "over 160": 4}, "percent_of_heat_by_branch": {"1": 18, "2": 22, "3": 20, "4": 7, "5": 7, "6": 4, "7 to 24": 23}, "modes_that_carry_the_most_heat": [{"branch": 3, "at": "q = (1/17, 0, 0)", "equivalent_wavevectors": 6, "frequency_cm-1": 24, "speed_km_per_s": 4.3, "lifetime_ps": 110, "percent_of_heat": 7.1}, {"branch": 2, "at": "q = (1/17, 0, 0)", "equivalent_wavevectors": 6, "frequency_cm-1": 12, "speed_km_per_s": 2.2, "lifetime_ps": 300, "percent_of_heat": 4.9}, {"branch": 3, "at": "q = (1/17, 0, 1/5)", "equivalent_wavevectors": 12, "frequency_cm-1": 30, "speed_km_per_s": 3.9, "lifetime_ps": 26, "percent_of_heat": 2.5}, {"branch": 2, "at": "q = (1/17, 0, 1/5)", "equivalent_wavevectors": 12, "frequency_cm-1": 18, "speed_km_per_s": 2.3, "lifetime_ps": 72, "percent_of_heat": 2.4}, {"branch": 3, "at": "q = (1/17, 1/17, 0)", "equivalent_wavevectors": 6, "frequency_cm-1": 40, "speed_km_per_s": 3.9, "lifetime_ps": 43, "percent_of_heat": 1.7}, {"branch": 1, "at": "q = (1/17, 0, 1/5)", "equivalent_wavevectors": 12, "frequency_cm-1": 17, "speed_km_per_s": 2.1, "lifetime_ps": 54, "percent_of_heat": 1.5}, {"branch": 3, "at": "q = (2/17, 0, 0)", "equivalent_wavevectors": 6, "frequency_cm-1": 46, "speed_km_per_s": 3.9, "lifetime_ps": 29, "percent_of_heat": 1.1}, {"branch": 1, "at": "q = (1/17, 0, 0)", "equivalent_wavevectors": 6, "frequency_cm-1": 12, "speed_km_per_s": 2.2, "lifetime_ps": 68, "percent_of_heat": 1.1}], "heat_capacity_weighted_anharmonic_linewidth_percent_of_frequency": 1.5, "cubic_forces_at_classical_thermal_displacements_percent_of_harmonic": 23, "four_phonon_percent_of_heat_carrying_phonons_scattering": 11, "tunnelling_percent_of_conductivity": 1}, "ground_state": {"method": "r²SCAN", "program": "dft", "energy_above_hull_meV_per_atom": 12, "magnetic_order": "none"}, "notes_on_the_results": {"notes": ["The conductivity would be 15% higher without four-phonon scattering, and 5% lower in the relaxation-time approximation.", "Our own correction for the longest sound waves, which phono3py's mesh samples poorly, gives 9% of the conductivity.", "By the fitted force constants, the lowest optical mode at Γ is 43 cm⁻¹, moving the atoms mostly perpendicular to c, with 49% of its kinetic energy on Te, 27% on Zn and 20% on Sr; and the lowest mode of the waves that double the cell, at A, is 28 cm⁻¹, moving the atoms mostly perpendicular to c, with 44% of its kinetic energy on Te, 28% on Sr and 23% on Zn. Under 40 cm⁻¹ the fit can be off by tens of cm⁻¹, and can hide a weak instability.", "A separate calculation of its harmonic spectrum, by frozen waves, found no imaginary mode at its own wavevectors."]}, "run_times": {"this_property": ["Drawing of randomly displaced supercells: 1 s on 4 vCPUs (AMD EPYC).", "r²SCAN single point, 110 runs: from 11 s (24 atoms, 4 k-points) to 32 s (40 atoms, 4 k-points) on 4 vCPUs (AMD EPYC), summing to 35 min.", "r²SCAN single point, 2 runs (40 atoms, 8 k-points): 14 to 20 s each on 16 vCPUs (AMD EPYC).", "r²SCAN DFPT permittivity and Born charges with their ground state (8 atoms, 147 k-points, 484-point k-mesh for the density and further k-points of its own for the field's response): 43 s on 16 vCPUs (AMD EPYC).", "phono3py and FourPhonon, phonon Boltzmann transport with three-phonon scattering and randomly sampled four-phonon processes, after a fit of force constants to given forces (8 atoms, 1,445 three-phonon q-points): 3.5 min on 16 vCPUs (AMD EPYC).", "Together these used 3.6 vCPU-hours."]}}